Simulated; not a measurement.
{"formula": "SrSc2MgAu4", "space_group": "R-3m", "property": "relaxed structure and formation energy", "method": {"name": "r²SCAN", "program": "our DFT code", "known_error": "On alloys and other crystals with few anions or none in our tests, it missed measured formation enthalpies by 0.05 eV per atom and volumes by 1.5% on average. Its competing phases and elements may have used any of our builds. Put on one zero, their energies agreed within 0.13 meV per atom in nine of ten, but about one magnetic run in fifty ended in another state."}, "notes": ["A learned potential took the relaxation's first steps, and DFT finished it. No distortion of lower symmetry was looked for, except any that an order of spins or orbitals brings, so the crystal may be unstable against one.", "The values with spin–orbit coupling rest on a further run, with no atom moved. All the others leave it out. In our tests on six compounds, our DFT code and VASP differed by 0.01 eV per atom on average in the coupling's effect on the formation energy.", "The hull is built from a list of measured and predicted phases of these elements, in the same method. Most of those were relaxed by a learned potential and then loosely by DFT, which in a few left the potential's cell as it was.", "In our tests the cohesive energies of 22 transition metals missed by 0.4 eV per atom on average, and a compound carries its elements' errors in proportion.", "The states at the Fermi level are averaged over about 0.1 eV.", "A label such as Au1 counts that element's sites, in the structure's order.", "Our list of phases has no other structure of this formula, so none was compared."], "values": {"formation_energy_eV_per_atom": -0.742, "energy_above_hull_meV_per_atom": 70, "cohesive_energy_eV_per_atom": 3.9, "band_gap_eV": 0.0, "states_at_fermi_level_per_eV_per_atom": 0.6, "unenhanced_sommerfeld_coefficient_mJ_per_K2_per_mol_of_atoms": 1.42, "density_g_per_cm3": 9.39, "volume_Å3_per_atom": 21.89, "magnetic_order": "none", "formation_energy_with_spin_orbit_eV_per_atom": -0.771, "band_gap_with_spin_orbit_eV": 0.0, "states_at_fermi_level_with_spin_orbit_per_eV_per_atom": 0.67, "dimensions_of_bonding": 3, "is_polar": false, "nearest_neighbours_Å": {"Mg–Au": 2.71, "Sc–Au": 2.83, "Sr–Au": 3.3}, "neighbours": {"Sr": "8 Au (6 at 3.30 and 2 at 3.59 Å) and 6 Sc at 3.83 Å", "Sc": "7 Au (3 at 2.83, 3 at 2.85 and 1 at 2.87 Å), 3 Mg at 3.30 Å and 3 Sr at 3.83 Å", "Mg": "8 Au (2 at 2.71 and 6 at 2.89 Å) and 6 Sc at 3.30 Å", "Au1": "4 Sc (3 at 2.85 and 1 at 2.87 Å), 3 Mg at 2.89 Å, 6 Au (3 at 3.20 and 3 at 3.36 Å) and 1 Sr at 3.59 Å", "Au2": "1 Mg at 2.71 Å, 3 Sc at 2.83 Å, 3 Au at 3.20 Å and 3 Sr at 3.30 Å"}, "lowest_mixture_of_other_formulas": [{"formula": "Sc3MgAu4", "space_group": "R-3m", "share_of_atoms": 0.5, "formation_energy_eV_per_atom": -0.823, "structure_is_from": "Alexandria"}, {"formula": "SrAu", "space_group": "P2_1/m", "share_of_atoms": 0.25, "formation_energy_eV_per_atom": -0.822, "structure_is_from": "the Materials Project"}, {"formula": "ScMgAu2", "space_group": "Fm-3m", "share_of_atoms": 0.25, "formation_energy_eV_per_atom": -0.781, "structure_is_from": "the Materials Project"}], "energy_above_that_mixture_meV_per_atom": 70}, "structure": {"cell": {"a": 4.693, "c": 27.539}, "sites": [["Sr", "3a", 0, 0, 0], ["Sc", "6c", 0, 0, 0.2348], ["Mg", "3b", 0, 0, 0.5], ["Au", "6c", 0, 0, 0.1305], ["Au", "6c", 0, 0, 0.4017]], "relaxed_in": "r²SCAN", "before_relaxation": {"source": "a calculated one from the Alexandria database", "space_group": "R-3m", "cell": {"a": 4.746, "c": 27.415}, "sites": [["Sr", "3a", 0, 0, 0], ["Sc", "6c", 0, 0, 0.2351], ["Mg", "3b", 0, 0, 0.5], ["Au", "6c", 0, 0, 0.1289], ["Au", "6c", 0, 0, 0.4006]]}}, "notes_on_the_results": {"notes": ["The formation energy is relative to fcc Sr (ferromagnetic in r²SCAN, unlike the real metal; the moments lower that metal by about 8 meV per Sr atom), hcp Sc (ferromagnetic in r²SCAN, unlike the real metal; the moments lower that metal by about 40 meV per Sc atom), hcp Mg and fcc Au.", "No lower state came from starting with parallel or opposed spins."]}, "run_times": {"relaxation_and_ground_state": ["The learned potential PET-MAD, first guess at the structure, which DFT may not use (8 atoms): 12 s on 4 vCPUs (AMD EPYC).", "Our DFT code, r²SCAN single point, 8 runs (8 atoms): from 17 s (256 k-points, light settings) to 47 s (242 k-points, spin-polarised, light settings) on 4 vCPUs (Intel Xeon), summing to 3.6 min.", "Our DFT code, r²SCAN single point, 4 runs (16 atoms, spin-polarised, light settings): from 13 s (121 k-points) to 47 s (128 k-points) on 16 vCPUs (Intel Xeon), summing to 1.8 min.", "Our DFT code, r²SCAN relaxation (8 atoms, 256 k-points, 6 steps): 11 s on 16 vCPUs (Intel Xeon).", "Our DFT code, r²SCAN single point with band energies (8 atoms, 338 k-points, bands at 154 k-points): 16 s on 16 vCPUs (Intel Xeon).", "Our DFT code, r²SCAN single point with density of states (8 atoms, 108 k-points, 864-point k-mesh for the density of states): 32 s on 4 vCPUs (Intel Xeon).", "Our DFT code, r²SCAN+SOC single point with density of states (8 atoms, 108 k-points, 864-point k-mesh for the density of states): 30 s on 16 vCPUs (Intel Xeon).", "Together these used 62 vCPU-minutes."]}}